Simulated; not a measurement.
{"formula": "Rb2Ag2ZrSeS3", "space_group": "P1", "property": "Bader charges", "method": {"name": "r²SCAN+rVV10, with Bader's analysis of the density", "program": "our DFT code", "known_error": "In our tests on over 100 crystals, our DFT code's and VASP's mean charges of an element differed by 0.01 e in the median, and by about 0.3 e at most, in perchlorates, where our DFT code's match a calculation with all the electrons."}, "notes": ["A Bader charge is not an oxidation state: in a salt it's usually smaller, and in an alloy it also counts how the atoms share the space.", "Our own script averages the atoms' charges, and gives any maximum of the density on a bond between two like atoms of a non-metal or metalloid to those atoms.", "The remaining notes are on the crystal's structure and ground state.", "r²SCAN+rVV10 puts Cu's and Ag's filled d levels too high, so such a compound's gap is typically 0.6 to 1.1 eV too narrow, and can close."], "values": {"mean_charges_e": {"Rb": 0.83, "Ag": 0.26, "Zr": 1.93, "Se": -0.97, "S": -1.04}, "mean_basin_volumes_Å3": {"Rb": 28.5, "Ag": 22.5, "Zr": 14.0, "Se": 36.0, "S": 32.0}}, "structure": {"cell": {"a": 6.058, "b": 6.074, "c": 7.381, "alpha": 65.92, "beta": 89.3, "gamma": 89.38}, "sites": [["Rb", "1a", 0, 0, 0], ["Rb", "1a", 0.4627, 0.5053, 0.0013], ["Ag", "1a", 0.2332, 0.4906, 0.5097], ["Ag", "1a", 0.7471, 1.0002, 0.5107], ["Zr", "1a", 0.7346, 0.5005, 0.5076], ["Se", "1a", 0.4952, 0.8548, 0.285], ["S", "1a", 0.5081, 0.1665, 0.7199], ["S", "1a", 0.9596, 0.617, 0.7233], ["S", "1a", 0.9651, 0.3786, 0.2937]], "relaxed_in": "r²SCAN+rVV10", "starting_structure": "a calculated one from the Open Quantum Materials Database"}, "ground_state": {"method": "r²SCAN+rVV10", "program": "our DFT code", "energy_above_hull_meV_per_atom": 39, "magnetic_order": "none"}, "run_times": {"this_property": ["Our DFT code, r²SCAN+rVV10 single point with Bader charges (9 atoms, 160 k-points): 13 s on 16 vCPUs (AMD EPYC)."]}}